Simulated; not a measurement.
{"formula": "NbSeS", "space_group": "P6_3mc", "property": "band gap", "method": {"name": "HSE06, without phonons or spin–orbit coupling", "program": "dft", "known_error": "In our one test on a magnet of a 4d or 5d metal HSE06's gap was about 2 eV wider than the measured one, and in 44 magnetic insulators of 3d metals it missed by 0.7 eV on average."}, "notes": ["Whether the gap is direct is judged in the zone of the magnetic cell, which is 4 times as large as the crystal's primitive cell and folds its bands.", "An atomic sphere holds only a third to three quarters of a 4d or 5d ion's spin.", "The remaining notes are on the crystal's structure and ground state.", "r²SCAN+rVV10 can choose the wrong magnetic order, or give one to a crystal that really has none."], "caution": "Some of these results are doubtful; see the notes after them.", "structure": {"cell": {"a": 3.404, "c": 12.483}, "sites": [["Nb", "2a", 0, 0, 0], ["Se", "2b", "1/3", "2/3", 0.1375], ["S", "2b", "1/3", "2/3", 0.8793]], "relaxed_in": "r²SCAN+rVV10", "starting_structure": "a calculated one from the Open Quantum Materials Database"}, "values": {"band_gap_eV": 0.6, "gap_type": "indirect", "least_direct_gap_eV": 0.64, "sizes_of_the_largest_moments_within_atomic_spheres_μB": {"Nb": 0.51}}, "ground_state": {"method": "r²SCAN+rVV10", "program": "dft", "energy_above_hull_meV_per_atom": 10, "band_gap_eV": 0.21, "magnetic_order": "antiferromagnetic"}, "notes_on_the_results": {"notes": ["HSE06 can hold up moments and open a false gap in a compound of a 4d or 5d metal that is really a metal, as many ruthenates and molybdates are.", "The remaining notes are on the crystal's structure and ground state.", "In its magnetic order, a distortion shifts atoms by up to 0.02 Å, which is averaged out in the structure that is given.", "Calculated moments can open a gap as narrow as this crystal's in one that is really a metal, as r²SCAN's do in TaSe₂, though a real gap may also be wider."]}, "run_times": {"this_property": ["HSE06 single point with band energies, 2 runs (24 atoms, 24 k-points, spin-polarised): 2.4 min (bands at 4 k-points) and 2.9 min (bands at 10 k-points) on 32 vCPUs (Intel Xeon).", "PBEsol+U single point (24 atoms, 6 k-points, spin-polarised): 36 s on 4 vCPUs (Intel Xeon).", "HSE06 single point (24 atoms, 24 k-points, spin-polarised): 44 s on 32 vCPUs (Intel Xeon).", "Together these used 3.2 vCPU-hours."]}}